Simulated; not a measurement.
{"formula": "Sn2Sb", "space_group": "I4/mmm", "property": "Bader charges", "method": {"name": "r²SCAN+rVV10, with Bader's analysis of the density", "program": "our DFT code", "known_error": "In our tests on over 100 crystals, our DFT code's and VASP's mean charges of an element differed by 0.01 e in the median, and by about 0.3 e at most, in perchlorates, where our DFT code's match a calculation with all the electrons."}, "notes": ["A Bader charge is not an oxidation state: in a salt it's usually smaller, and in an alloy it also counts how the atoms share the space.", "Our own script averages the atoms' charges, and gives any maximum of the density on a bond between two like atoms of a non-metal or metalloid to those atoms.", "Electrons between the atoms, as in an electride, count as an atom's unless the density has a maximum there.", "The values leave out spin–orbit coupling."], "values": {"mean_charges_e": {"Sn": 0.19, "Sb": -0.39}, "mean_basin_volumes_Å3": {"Sn": 26.4, "Sb": 28.5}}, "structure": {"cell": {"a": 3.815, "c": 11.161}, "sites": [["Sn", "4e", 0, 0, 0.3471], ["Sb", "2a", 0, 0, 0]], "relaxed_in": "r²SCAN+rVV10", "starting_structure": "a calculated one from the Alexandria database"}, "ground_state": {"method": "r²SCAN+rVV10", "program": "our DFT code", "energy_above_hull_meV_per_atom": 193, "magnetic_order": "none"}, "run_times": {"this_property": ["Our DFT code, r²SCAN+rVV10 single point with Bader charges (3 atoms, 2,700 k-points): 27 s on 4 vCPUs (Intel Xeon)."]}}